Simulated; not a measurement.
{"material": "amorphous SiO₂/largely crystalline HfO₂ with an oxide layer of 75% Sr and 25% Ti", "family": "dipole layers between amorphous silica and largely crystalline hafnia", "design": {"dopant": "Ti", "codopant": "Sr", "share": 75}, "added_cations_1e14_per_cm2": {"Sr": 5.44, "Ti": 1.81}, "method": "Learned potentials made this structure. NEP89 quenched the two films, and PET-MAD relaxed them, and then, with every mass set to 25 u, melted the middle of the stack at 5000 K, held it at 3200 K for 4.5 ps, cooled it to 1400 K in 9 ps and then to 100 K, and relaxed it. r²SCAN at 500 eV (PAW, Γ point, dipole correction) then relaxed it for up to 12 steps, towards 0.12 eV/Å. Atoms tagged 0 stayed where the potentials put them, and those tagged 2 moved as one body. The undoped stacks' and crystalline oxides' values were calculated beforehand in the DFT code, with the same PAW files. A threshold shift is the vacuum step of a blank, which is the same stack with a layer of HfO₂, less this stack's.", "check_against_measurements": "This method missed its check: for six elements, differences between mean shifts were 0.32 V off, where 0.25 was allowed and predicting no change gives 0.44. That supports a large change's direction, and not its size. The other quantities are unchecked. Measured with Sr alone, in other stacks: the most negative of five caps of unknown dose (Kirsch et al., Applied Physics Letters, 2008), whose shifts were 0.25 to 0.6 V in size (Sivasubramani et al., VLSI Symposium 2007). Measured with Ti alone, in other stacks: about +0.25 V for 1 nm of its oxide (Maeng et al., Applied Physics Letters 96, 082905, 2010).", "limits": "There is no silicon channel, gate metal or fixed charge, and the layer was put at the interface by hand. The potentials have no explicit long-range electrostatics. PET-MAD's energies favour large dipoles more than r²SCAN's do, so it probably exaggerates differences between layers. The slab's free faces can set its gap. The melt's height is fixed by an assumed volume for each oxide, which the added thickness mostly repeats.", "note": "This is one small glass. Its step scatters from glass to glass by 0.6 to 1.2 V, depending on the layer, so only the mean of many is a prediction. A state's shares are as the DFT code divides it among the atoms, and another division would give other shares.", "zero_of_the_shifts": "The blank only adds HfO₂ to HfO₂, which should shift nothing, yet its vacuum step lies 0.26 ± 0.05 V from that of the stack with no layer, for an unknown cause. So the zero of these shifts is unsure by about that much, and those from the blank were mostly more negative than the measured ones.", "threshold_shift_of_all_cells_V": {"mean": -0.927, "standard_error": 0.08, "cells": 128, "mean_from_the_stack_with_no_layer": -0.662}, "r2SCAN": {"vacuum_step_hafnia_less_silica_eV": 0.256, "slab_gap_eV": 2.852, "highest_filled_state_shares": {"O": 0.94, "Si": 0.0, "Hf": 0.06, "Sr": 0.0, "Ti": 0.0}, "lowest_empty_state_shares": {"O": 0.2, "Si": 0.03, "Hf": 0.0, "Sr": 0.01, "Ti": 0.76}, "threshold_shift_V": -1.224, "largest_force_left_eV_per_angstrom": 0.087, "dopants": {"Sr": {"effective_coordination_number": 5.4, "oxygen_bond_angstrom": 2.572, "share_of_its_oxygens_on_Si": 0.6, "share_of_its_oxygens_on_Hf": 0.4}, "Ti": {"effective_coordination_number": 3.89, "oxygen_bond_angstrom": 1.847, "share_of_its_oxygens_on_Si": 0.6, "share_of_its_oxygens_on_Hf": 0.2}}, "Si_O_Si_bridges": 41, "oxygens_on_one_Si": 14, "O_O_bonds": 0}, "structure_from_the_learned_potentials": {"cell_angstrom": [10.5, 10.5, 29.0], "elements": "O O O Si O O Si O O Si Si Si O O Si Si O Si O Si O Si Si Si O O Si O Si O O O Si Si O O Si O O Si O O Si O O O O O O O O O O Si O Si Si O O Si O O O O O O O O Si O O O O Hf Hf O O O O O O O O Hf Hf O O Hf O O O Hf O O O O Hf Hf O O O O Hf O Hf O O O Hf O Hf Hf O O O O O Hf Hf Hf O O O Hf Hf O O Hf O Hf O O O Hf O Hf O O O O Hf O Hf O Sr Ti Sr O Sr Sr Sr O Sr O O O O O O O O Ti", "tags": "011011110011110001000010000011011101011110111101000011001110011110001010212112212221211212111111112222111222212212111221122122111222221121122211111111111111111111", "positions_angstrom": [[9.99, 1.163, 5.304], [4.342, 1.89, 12.431], [9.661, 0.392, 16.42], [6.334, 0.602, 7.093], [10.076, 8.246, 9.267], [6.322, 7.122, 12.413], [5.96, 6.656, 13.995], [0.404, 9.639, 11.158], [8.33, 4.993, 7.796], [7.31, 4.896, 9.06], [0.315, 1.696, 9.134], [6.881, 0.205, 10.087], [9.44, 1.524, 9.94], [1.077, 2.795, 10.042], [10.016, 8.405, 7.684], [2.273, 7.023, 6.914], [2.165, 5.665, 6.016], [5.757, 6.242, 11.154], [5.89, 4.426, 8.38], [10.462, 2.546, 6.093], [2.137, 4.033, 8.085], [7.879, 7.685, 5.87], [3.106, 7.483, 14.001], [8.198, 4.75, 6.179], [9.816, 9.944, 7.183], [5.176, 10.099, 6.542], [4.969, 8.501, 6.763], [7.59, 0.715, 6.075], [4.109, 1.285, 10.995], [6.909, 6.142, 10.013], [8.616, 7.689, 7.308], [3.672, 2.434, 9.85], [2.462, 3.537, 9.618], [9.559, 8.765, 10.705], [2.608, 6.528, 8.439], [4.407, 6.94, 10.527], [9.007, 10.452, 5.858], [9.241, 8.53, 15.079], [3.69, 8.967, 14.014], [8.53, 2.514, 10.856], [2.328, 7.153, 15.422], [3.49, 7.952, 6.319], [10.078, 9.884, 15.205], [9.344, 7.615, 11.769], [8.093, 3.885, 10.085], [2.732, 0.348, 11.238], [8.546, 9.016, 5.107], [10.098, 4.514, 14.508], [6.987, 0.029, 8.458], [0.841, 7.789, 6.963], [8.214, 6.169, 5.336], [1.482, 3.083, 5.732], [6.217, 0.17, 13.86], [1.754, 8.27, 16.502], [6.249, 7.796, 6.026], [5.566, 3.624, 6.981], [3.681, 7.6, 9.235], [5.169, 4.885, 11.834], [2.648, 8.748, 9.725], [2.477, 4.132, 6.5], [10.492, 2.224, 7.675], [10.066, 5.91, 19.827], [8.059, 9.621, 10.644], [5.259, 0.194, 10.423], [4.152, 0.628, 15.615], [5.664, 2.043, 7.294], [4.088, 3.887, 6.353], [4.992, 8.235, 8.352], [1.752, 9.965, 10.293], [6.736, 4.058, 5.932], [2.523, 4.792, 10.638], [9.41, 3.754, 5.749], [3.488, 0.349, 21.88], [4.428, 1.909, 17.093], [2.076, 5.606, 22.364], [0.725, 3.74, 18.005], [4.788, 0.172, 18.67], [8.696, 2.108, 23.844], [8.698, 9.103, 23.845], [8.294, 4.594, 18.346], [0.96, 0.357, 22.079], [6.212, 3.858, 22.08], [0.639, 9.107, 23.891], [6.311, 9.226, 18.534], [9.992, 0.356, 23.471], [1.144, 9.469, 15.558], [4.325, 6.341, 13.951], [2.077, 9.106, 22.365], [10.052, 0.372, 13.891], [8.697, 5.608, 23.847], [7.584, 7.658, 17.96], [8.36, 7.201, 19.721], [2.158, 8.914, 20.241], [7.454, 2.425, 20.266], [7.207, 8.805, 20.306], [4.855, 7.825, 18.999], [9.705, 2.575, 14.292], [4.49, 6.314, 20.086], [8.74, 7.351, 21.887], [3.446, 9.104, 23.838], [8.74, 0.352, 21.888], [0.638, 2.107, 23.892], [2.861, 10.203, 18.89], [9.292, 2.085, 18.207], [9.855, 3.781, 19.473], [6.212, 0.359, 22.079], [3.487, 3.853, 21.881], [0.959, 3.856, 22.076], [4.74, 7.356, 23.466], [0.926, 2.234, 15.445], [7.328, 9.107, 22.372], [2.075, 2.107, 22.364], [7.927, 0.062, 18.691], [5.886, 2.106, 23.893], [9.898, 8.663, 19.83], [4.087, 3.358, 15.898], [0.008, 2.098, 20.364], [4.739, 0.355, 23.465], [9.992, 3.856, 23.47], [0.675, 1.794, 17.413], [6.326, 2.507, 17.613], [0.962, 7.356, 22.078], [6.213, 7.358, 22.081], [6.665, 3.86, 19.212], [4.74, 3.856, 23.465], [5.887, 5.606, 23.893], [6.91, 5.762, 20.29], [9.575, 0.365, 19.831], [2.904, 8.991, 17.355], [7.327, 2.107, 22.371], [3.445, 2.104, 23.835], [3.447, 5.608, 23.836], [0.64, 5.605, 23.891], [9.992, 7.355, 23.47], [0.774, 0.134, 18.656], [0.98, 7.346, 19.57], [3.489, 7.352, 21.88], [2.439, 6.009, 20.094], [6.49, 10.18, 16.584], [8.737, 3.855, 21.888], [7.327, 5.607, 22.373], [5.886, 9.108, 23.892], [7.829, 1.225, 17.0], [6.207, 8.01, 14.836], [1.968, 4.542, 15.812], [3.285, 5.231, 12.267], [10.445, 5.516, 12.336], [2.228, 6.845, 12.774], [2.458, 0.775, 13.835], [8.5, 6.263, 16.134], [5.764, 3.079, 13.999], [7.202, 1.585, 10.92], [7.898, 9.092, 13.19], [4.824, 4.664, 19.074], [1.233, 0.363, 9.042], [8.017, 2.344, 15.228], [0.85, 7.386, 17.515], [6.804, 5.421, 14.496], [9.19, 2.917, 12.277], [2.667, 1.643, 18.026], [2.537, 4.138, 13.318], [5.36, 9.804, 15.031]]}, "structure_after_r2SCAN": {"cell_angstrom": [10.5, 10.5, 29.0], "elements": "O O O Si O O Si O O Si Si Si O O Si Si O Si O Si O Si Si Si O O Si O Si O O O Si Si O O Si O O Si O O Si O O O O O O O O O O Si O Si Si O O Si O O O O O O O O Si O O O O Hf Hf O O O O O O O O Hf Hf O O Hf O O O Hf O O O O Hf Hf O O O O Hf O Hf O O O Hf O Hf Hf O O O O O Hf Hf Hf O O O Hf Hf O O Hf O Hf O O O Hf O Hf O O O O Hf O Hf O Sr Ti Sr O Sr Sr Sr O Sr O O O O O O O O Ti", "tags": "011011110011110001000010000011011101011110111101000011001110011110001010212112212221211212111111112222111222212212111221122122111222221121122211111111111111111111", "positions_angstrom": [[9.99, 1.163, 5.304], [4.243, 1.971, 12.376], [9.437, 0.441, 16.292], [6.334, 0.602, 7.093], [10.07, 8.256, 9.265], [6.263, 7.128, 12.386], [5.809, 6.72, 13.96], [0.403, 9.643, 11.146], [8.33, 4.993, 7.796], [7.31, 4.896, 9.06], [0.32, 1.688, 9.131], [6.866, 0.216, 10.082], [9.435, 1.523, 9.918], [1.097, 2.768, 10.043], [10.016, 8.405, 7.684], [2.273, 7.023, 6.914], [2.165, 5.665, 6.016], [5.714, 6.224, 11.147], [5.89, 4.426, 8.38], [10.462, 2.546, 6.093], [2.137, 4.033, 8.085], [7.879, 7.685, 5.87], [2.946, 7.562, 13.862], [8.198, 4.75, 6.179], [9.816, 9.944, 7.183], [5.176, 10.099, 6.542], [4.969, 8.501, 6.763], [7.59, 0.715, 6.075], [4.086, 1.3, 10.964], [6.885, 6.129, 10.018], [8.616, 7.689, 7.308], [3.683, 2.416, 9.773], [2.472, 3.52, 9.604], [9.546, 8.786, 10.704], [2.608, 6.528, 8.439], [4.388, 6.949, 10.512], [9.007, 10.452, 5.858], [9.08, 8.56, 14.974], [3.508, 9.049, 13.835], [8.523, 2.517, 10.825], [2.164, 7.241, 15.278], [3.49, 7.952, 6.319], [9.887, 9.933, 15.091], [9.293, 7.639, 11.754], [8.101, 3.885, 10.053], [2.715, 0.361, 11.184], [8.546, 9.016, 5.107], [9.911, 4.559, 14.481], [6.987, 0.029, 8.458], [0.841, 7.789, 6.963], [8.214, 6.169, 5.336], [1.482, 3.083, 5.732], [6.077, 0.232, 13.718], [1.558, 8.342, 16.362], [6.249, 7.796, 6.026], [5.566, 3.624, 6.981], [3.672, 7.606, 9.224], [5.103, 4.885, 11.827], [2.637, 8.756, 9.684], [2.477, 4.132, 6.5], [10.492, 2.224, 7.675], [9.75, 5.944, 19.635], [8.05, 9.643, 10.62], [5.248, 0.207, 10.419], [3.94, 0.71, 15.43], [5.664, 2.043, 7.294], [4.088, 3.887, 6.353], [4.992, 8.235, 8.352], [1.74, 9.962, 10.264], [6.736, 4.058, 5.932], [2.543, 4.788, 10.584], [9.41, 3.754, 5.749], [3.124, 0.345, 21.686], [4.175, 1.914, 16.978], [1.711, 5.602, 22.171], [0.44, 3.782, 17.917], [4.534, 0.208, 18.535], [8.332, 2.103, 23.651], [8.334, 9.099, 23.652], [8.007, 4.588, 18.201], [0.596, 0.352, 21.886], [5.847, 3.854, 21.886], [0.274, 9.103, 23.698], [6.03, 9.227, 18.353], [9.628, 0.352, 23.278], [0.959, 9.546, 15.418], [4.176, 6.42, 13.838], [1.712, 9.102, 22.172], [9.838, 0.416, 13.773], [8.333, 5.604, 23.654], [7.305, 7.672, 17.786], [8.048, 7.214, 19.561], [1.848, 8.902, 20.069], [7.136, 2.429, 20.073], [6.861, 8.809, 20.125], [4.565, 7.822, 18.822], [9.53, 2.609, 14.256], [4.172, 6.326, 19.919], [8.376, 7.346, 21.694], [3.082, 9.1, 23.644], [8.376, 0.347, 21.695], [0.274, 2.103, 23.699], [2.603, 10.26, 18.826], [9.03, 2.098, 18.1], [9.539, 3.789, 19.379], [5.848, 0.354, 21.886], [3.123, 3.849, 21.688], [0.595, 3.852, 21.883], [4.376, 7.352, 23.273], [0.736, 2.278, 15.377], [6.964, 9.103, 22.179], [1.71, 2.103, 22.171], [7.665, 0.048, 18.529], [5.522, 2.102, 23.7], [9.585, 8.68, 19.666], [3.83, 3.407, 15.833], [-0.241, 2.095, 20.21], [4.375, 0.351, 23.272], [9.628, 3.851, 23.277], [0.436, 1.837, 17.349], [6.067, 2.541, 17.441], [0.597, 7.351, 21.885], [5.849, 7.354, 21.888], [6.352, 3.885, 19.047], [4.376, 3.852, 23.272], [5.522, 5.602, 23.7], [6.591, 5.775, 20.105], [9.296, 0.35, 19.693], [2.667, 9.077, 17.25], [6.962, 2.103, 22.178], [3.081, 2.1, 23.642], [3.083, 5.603, 23.643], [0.276, 5.601, 23.698], [9.628, 7.351, 23.277], [0.53, 0.153, 18.54], [0.68, 7.361, 19.386], [3.125, 7.348, 21.687], [2.116, 6.022, 19.888], [6.227, 10.255, 16.434], [8.373, 3.85, 21.695], [6.963, 5.603, 22.18], [5.522, 9.104, 23.699], [7.59, 1.261, 16.898], [6.002, 8.101, 14.745], [1.76, 4.607, 15.814], [3.196, 5.266, 12.244], [10.367, 5.547, 12.351], [2.111, 6.895, 12.627], [2.256, 0.869, 13.723], [8.392, 6.24, 16.086], [5.588, 3.147, 14.02], [7.187, 1.607, 10.882], [7.745, 9.114, 13.118], [4.502, 4.67, 18.92], [1.212, 0.345, 9.006], [7.821, 2.409, 15.138], [0.613, 7.432, 17.319], [6.623, 5.484, 14.498], [9.176, 2.948, 12.227], [2.423, 1.685, 17.925], [2.351, 4.217, 13.271], [5.163, 9.893, 14.869]]}, "run_times": ["melt and quench of 2 cells with the learned potential PET-MAD, 64 runs (162 atoms): 2,042 to 5,028 s each on 4 vCPUs (AMD EPYC, Intel Xeon).", "r²SCAN relaxation, 128 runs (162 atoms): 118 to 1,230 s each on 16 vCPUs (AMD EPYC, Intel Xeon).", "HSE06 single point, 4 runs (162 atoms): 370 to 527 s each on 16 vCPUs (AMD EPYC)."]}